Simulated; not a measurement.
{"series": "A molecule breaks one of a surface atom's bonds (the etchant: HCl; the surface: α-cristobalite SiO₂(101) with 2.4 OSiMe₃ and 2.4 OH per nm²; the site: 1; the bond: to CH₃; the atom's end groups: (CH₃)₃; the atom's bonds to the solid: 1)", "what_changes": "the proton's relay", "about": "These values are gathered from the members' own records, and the series may have further members that aren't given here. A pair of members is compared in the methods that have both. The methods disagree on it if two put it in opposite orders, each by more than any stated margin, and it's otherwise too close to tell if one is within that margin. Signs are counted likewise. A percentage is null where the mean size is within the margin. Agreement between methods doesn't show that they're right.", "quantities": [{"quantity": "the barrier from the lowest earlier minimum on the surface to the saddle, in eV", "methods_and_checks": ["Plane-wave PAW DFT on slabs in the DFT code, with no zero-point terms. A learned potential proposed the structures, r²SCAN+rVV10 converged them, and any other method is a single point on those. Where 17 saddles from the same search were set against experiments, mostly for small molecules on silicon and metals, r²SCAN+rVV10's energy from the gas was off by 0.38 eV on average (70% of their mean size), and too low in 16. Against seven measured activation energies of eliminations from silanes, halodisilanes and germanes in the gas, r²SCAN+rVV10 with zero-point terms was off by 0.18 eV on average (8%), and missed our mark on the changes between like reactions (0.28 eV off, or about 100% of their mean size). On those molecules ωB97M-V (7%) and CCSD(T) (5%) met our marks. The highest step of one atom's removal didn't predict the measured activation energies of eight whole etches of Si and SiO₂, and missed our mark. Three of those, all by halogens or their atoms, had a stage for which no path to a stable product was found, and the other five were off by 0.8 eV on average (about 80%). RPBE has no dispersion term, so can put a state that dispersion binds, as it does a large adsorbed molecule, far too high. The methods' agreement is therefore also counted without it. A value “on a cluster” is a hybrid's on the slab, corrected to the named method on a cluster that is cut from it, and so isn't independent of that hybrid's."], "members": [{"member": "H₂O", "note": "Its own record lists a doubt.", "r²SCAN+rVV10": 2.29, "CCSD(T) on a cluster": 2.6, "HSE06-D3(BJ)": 2.44, "rev-vdW-DF2": 2.35, "RPBE": 2.54, "ωB97M-V": 2.43}, {"member": "none", "note": "Its own record lists a doubt.", "r²SCAN+rVV10": 1.77, "CCSD(T) on a cluster": 2.01, "HSE06-D3(BJ)": 1.82, "rev-vdW-DF2": 1.74, "RPBE": 1.61, "ωB97M-V": 1.87}], "agreement": {"margin": 0.03, "all methods but CCSD(T) on a cluster and RPBE": {"on_each_member's_sign": {"agree": 2, "disagree": 0}, "on_each_pair's_order": {"agree": 1, "disagree": 0}}, "all methods": {"on_each_member's_sign": {"agree": 2, "disagree": 0}, "on_each_pair's_order": {"agree": 1, "disagree": 0}}, "HSE06-D3(BJ) against r²SCAN+rVV10": {"on_each_member's_sign": {"agree": 2, "disagree": 0}, "on_each_pair's_order": {"agree": 1, "disagree": 0}, "mean_difference": 0.1, "mean_absolute_difference_as_percent_of_the_mean_size": 4.9, "mean_absolute_difference_in_changes_between_members_as_percent_of_their_mean_size": 19.2}, "rev-vdW-DF2 against r²SCAN+rVV10": {"on_each_member's_sign": {"agree": 2, "disagree": 0}, "on_each_pair's_order": {"agree": 1, "disagree": 0}, "mean_difference": 0.015, "mean_absolute_difference_as_percent_of_the_mean_size": 2.2, "mean_absolute_difference_in_changes_between_members_as_percent_of_their_mean_size": 17.3}, "ωB97M-V against r²SCAN+rVV10": {"on_each_member's_sign": {"agree": 2, "disagree": 0}, "on_each_pair's_order": {"agree": 1, "disagree": 0}, "mean_difference": 0.12, "mean_absolute_difference_as_percent_of_the_mean_size": 5.9, "mean_absolute_difference_in_changes_between_members_as_percent_of_their_mean_size": 7.7}, "CCSD(T) on a cluster against r²SCAN+rVV10": {"on_each_member's_sign": {"agree": 2, "disagree": 0}, "on_each_pair's_order": {"agree": 1, "disagree": 0}, "mean_difference": 0.275, "mean_absolute_difference_as_percent_of_the_mean_size": 13.5, "mean_absolute_difference_in_changes_between_members_as_percent_of_their_mean_size": 13.5}, "RPBE against r²SCAN+rVV10": {"on_each_member's_sign": {"agree": 2, "disagree": 0}, "on_each_pair's_order": {"agree": 1, "disagree": 0}, "mean_difference": 0.045, "mean_absolute_difference_as_percent_of_the_mean_size": 10.1, "mean_absolute_difference_in_changes_between_members_as_percent_of_their_mean_size": 78.8}}}, {"quantity": "the largest rise on the whole way from the reactants to the products, any desorption included, in eV", "methods_and_checks": ["Plane-wave PAW DFT on slabs in the DFT code, with no zero-point terms. A learned potential proposed the structures, r²SCAN+rVV10 converged them, and any other method is a single point on those. Where 17 saddles from the same search were set against experiments, mostly for small molecules on silicon and metals, r²SCAN+rVV10's energy from the gas was off by 0.38 eV on average (70% of their mean size), and too low in 16. Against seven measured activation energies of eliminations from silanes, halodisilanes and germanes in the gas, r²SCAN+rVV10 with zero-point terms was off by 0.18 eV on average (8%), and missed our mark on the changes between like reactions (0.28 eV off, or about 100% of their mean size). On those molecules ωB97M-V (7%) and CCSD(T) (5%) met our marks. The highest step of one atom's removal didn't predict the measured activation energies of eight whole etches of Si and SiO₂, and missed our mark. Three of those, all by halogens or their atoms, had a stage for which no path to a stable product was found, and the other five were off by 0.8 eV on average (about 80%). RPBE has no dispersion term, so can put a state that dispersion binds, as it does a large adsorbed molecule, far too high. The methods' agreement is therefore also counted without it. A value “on a cluster” is a hybrid's on the slab, corrected to the named method on a cluster that is cut from it, and so isn't independent of that hybrid's."], "members": [{"member": "H₂O", "note": "Its own record lists a doubt.", "r²SCAN+rVV10": 2.29, "CCSD(T) on a cluster": 2.6, "HSE06-D3(BJ)": 2.44, "rev-vdW-DF2": 2.35, "RPBE": 2.54, "ωB97M-V": 2.43}, {"member": "none", "note": "Its own record lists a doubt.", "r²SCAN+rVV10": 1.77, "CCSD(T) on a cluster": 2.01, "HSE06-D3(BJ)": 1.82, "rev-vdW-DF2": 1.74, "RPBE": 1.71, "ωB97M-V": 1.87}], "agreement": {"margin": 0.03, "all methods but CCSD(T) on a cluster and RPBE": {"on_each_member's_sign": {"agree": 2, "disagree": 0}, "on_each_pair's_order": {"agree": 1, "disagree": 0}}, "all methods": {"on_each_member's_sign": {"agree": 2, "disagree": 0}, "on_each_pair's_order": {"agree": 1, "disagree": 0}}, "HSE06-D3(BJ) against r²SCAN+rVV10": {"on_each_member's_sign": {"agree": 2, "disagree": 0}, "on_each_pair's_order": {"agree": 1, "disagree": 0}, "mean_difference": 0.1, "mean_absolute_difference_as_percent_of_the_mean_size": 4.9, "mean_absolute_difference_in_changes_between_members_as_percent_of_their_mean_size": 19.2}, "rev-vdW-DF2 against r²SCAN+rVV10": {"on_each_member's_sign": {"agree": 2, "disagree": 0}, "on_each_pair's_order": {"agree": 1, "disagree": 0}, "mean_difference": 0.015, "mean_absolute_difference_as_percent_of_the_mean_size": 2.2, "mean_absolute_difference_in_changes_between_members_as_percent_of_their_mean_size": 17.3}, "ωB97M-V against r²SCAN+rVV10": {"on_each_member's_sign": {"agree": 2, "disagree": 0}, "on_each_pair's_order": {"agree": 1, "disagree": 0}, "mean_difference": 0.12, "mean_absolute_difference_as_percent_of_the_mean_size": 5.9, "mean_absolute_difference_in_changes_between_members_as_percent_of_their_mean_size": 7.7}, "CCSD(T) on a cluster against r²SCAN+rVV10": {"on_each_member's_sign": {"agree": 2, "disagree": 0}, "on_each_pair's_order": {"agree": 1, "disagree": 0}, "mean_difference": 0.275, "mean_absolute_difference_as_percent_of_the_mean_size": 13.5, "mean_absolute_difference_in_changes_between_members_as_percent_of_their_mean_size": 13.5}, "RPBE against r²SCAN+rVV10": {"on_each_member's_sign": {"agree": 2, "disagree": 0}, "on_each_pair's_order": {"agree": 1, "disagree": 0}, "mean_difference": 0.095, "mean_absolute_difference_as_percent_of_the_mean_size": 7.6, "mean_absolute_difference_in_changes_between_members_as_percent_of_their_mean_size": 59.6}}}, {"quantity": "the saddle's energy from the gas, in eV", "methods_and_checks": ["Plane-wave PAW DFT on slabs in the DFT code, with no zero-point terms. A learned potential proposed the structures, r²SCAN+rVV10 converged them, and any other method is a single point on those. Where 17 saddles from the same search were set against experiments, mostly for small molecules on silicon and metals, r²SCAN+rVV10's energy from the gas was off by 0.38 eV on average (70% of their mean size), and too low in 16. Against seven measured activation energies of eliminations from silanes, halodisilanes and germanes in the gas, r²SCAN+rVV10 with zero-point terms was off by 0.18 eV on average (8%), and missed our mark on the changes between like reactions (0.28 eV off, or about 100% of their mean size). On those molecules ωB97M-V (7%) and CCSD(T) (5%) met our marks. The highest step of one atom's removal didn't predict the measured activation energies of eight whole etches of Si and SiO₂, and missed our mark. Three of those, all by halogens or their atoms, had a stage for which no path to a stable product was found, and the other five were off by 0.8 eV on average (about 80%). RPBE has no dispersion term, so can put a state that dispersion binds, as it does a large adsorbed molecule, far too high. The methods' agreement is therefore also counted without it. A value “on a cluster” is a hybrid's on the slab, corrected to the named method on a cluster that is cut from it, and so isn't independent of that hybrid's."], "members": [{"member": "H₂O", "note": "Its own record lists a doubt.", "r²SCAN+rVV10": 1.03, "CCSD(T) on a cluster": 1.49, "HSE06-D3(BJ)": 1.23, "rev-vdW-DF2": 1.13, "RPBE": 2.02, "ωB97M-V": 1.3}, {"member": "none", "note": "Its own record lists a doubt.", "r²SCAN+rVV10": 1.28, "CCSD(T) on a cluster": 1.55, "HSE06-D3(BJ)": 1.34, "rev-vdW-DF2": 1.29, "RPBE": 1.71, "ωB97M-V": 1.42}], "agreement": {"margin": 0.03, "all methods but CCSD(T) on a cluster and RPBE": {"on_each_member's_sign": {"agree": 2, "disagree": 0}, "on_each_pair's_order": {"agree": 1, "disagree": 0}}, "all methods": {"on_each_member's_sign": {"agree": 2, "disagree": 0}, "on_each_pair's_order": {"agree": 0, "disagree": 1}}, "HSE06-D3(BJ) against r²SCAN+rVV10": {"on_each_member's_sign": {"agree": 2, "disagree": 0}, "on_each_pair's_order": {"agree": 1, "disagree": 0}, "mean_difference": 0.13, "mean_absolute_difference_as_percent_of_the_mean_size": 11.3, "mean_absolute_difference_in_changes_between_members_as_percent_of_their_mean_size": 56.0}, "rev-vdW-DF2 against r²SCAN+rVV10": {"on_each_member's_sign": {"agree": 2, "disagree": 0}, "on_each_pair's_order": {"agree": 1, "disagree": 0}, "mean_difference": 0.055, "mean_absolute_difference_as_percent_of_the_mean_size": 4.8, "mean_absolute_difference_in_changes_between_members_as_percent_of_their_mean_size": 36.0}, "ωB97M-V against r²SCAN+rVV10": {"on_each_member's_sign": {"agree": 2, "disagree": 0}, "on_each_pair's_order": {"agree": 1, "disagree": 0}, "mean_difference": 0.205, "mean_absolute_difference_as_percent_of_the_mean_size": 17.7, "mean_absolute_difference_in_changes_between_members_as_percent_of_their_mean_size": 52.0}, "CCSD(T) on a cluster against r²SCAN+rVV10": {"on_each_member's_sign": {"agree": 2, "disagree": 0}, "on_each_pair's_order": {"agree": 1, "disagree": 0}, "mean_difference": 0.365, "mean_absolute_difference_as_percent_of_the_mean_size": 31.6, "mean_absolute_difference_in_changes_between_members_as_percent_of_their_mean_size": 76.0}, "RPBE against r²SCAN+rVV10": {"on_each_member's_sign": {"agree": 2, "disagree": 0}, "on_each_pair's_order": {"agree": 0, "disagree": 1}, "mean_difference": 0.71, "mean_absolute_difference_as_percent_of_the_mean_size": 61.5, "mean_absolute_difference_in_changes_between_members_as_percent_of_their_mean_size": 224.0}}}, {"quantity": "the adsorption energy, in eV", "methods_and_checks": ["Plane-wave PAW DFT on slabs in the DFT code, with no zero-point terms. A learned potential proposed the structures, r²SCAN+rVV10 converged them, and any other method is a single point on those. Where 17 saddles from the same search were set against experiments, mostly for small molecules on silicon and metals, r²SCAN+rVV10's energy from the gas was off by 0.38 eV on average (70% of their mean size), and too low in 16. Against seven measured activation energies of eliminations from silanes, halodisilanes and germanes in the gas, r²SCAN+rVV10 with zero-point terms was off by 0.18 eV on average (8%), and missed our mark on the changes between like reactions (0.28 eV off, or about 100% of their mean size). On those molecules ωB97M-V (7%) and CCSD(T) (5%) met our marks. The highest step of one atom's removal didn't predict the measured activation energies of eight whole etches of Si and SiO₂, and missed our mark. Three of those, all by halogens or their atoms, had a stage for which no path to a stable product was found, and the other five were off by 0.8 eV on average (about 80%). RPBE has no dispersion term, so can put a state that dispersion binds, as it does a large adsorbed molecule, far too high. The methods' agreement is therefore also counted without it. A value “on a cluster” is a hybrid's on the slab, corrected to the named method on a cluster that is cut from it, and so isn't independent of that hybrid's."], "members": [{"member": "H₂O", "note": "Its own record lists a doubt.", "r²SCAN+rVV10": -1.26, "CCSD(T) on a cluster": -1.1, "HSE06-D3(BJ)": -1.22, "rev-vdW-DF2": -1.22, "RPBE": -0.52, "ωB97M-V": -1.12}, {"member": "none", "note": "Its own record lists a doubt.", "r²SCAN+rVV10": -0.49, "CCSD(T) on a cluster": -0.46, "HSE06-D3(BJ)": -0.48, "rev-vdW-DF2": -0.46, "RPBE": 0.1, "ωB97M-V": -0.45}], "agreement": {"margin": 0.03, "all methods but CCSD(T) on a cluster and RPBE": {"on_each_member's_sign": {"agree": 2, "disagree": 0}, "on_each_pair's_order": {"agree": 1, "disagree": 0}}, "all methods": {"on_each_member's_sign": {"agree": 1, "disagree": 1}, "on_each_pair's_order": {"agree": 1, "disagree": 0}}, "HSE06-D3(BJ) against r²SCAN+rVV10": {"on_each_member's_sign": {"agree": 2, "disagree": 0}, "on_each_pair's_order": {"agree": 1, "disagree": 0}, "mean_difference": 0.025, "mean_absolute_difference_as_percent_of_the_mean_size": 2.9, "mean_absolute_difference_in_changes_between_members_as_percent_of_their_mean_size": 3.9}, "rev-vdW-DF2 against r²SCAN+rVV10": {"on_each_member's_sign": {"agree": 2, "disagree": 0}, "on_each_pair's_order": {"agree": 1, "disagree": 0}, "mean_difference": 0.035, "mean_absolute_difference_as_percent_of_the_mean_size": 4.0, "mean_absolute_difference_in_changes_between_members_as_percent_of_their_mean_size": 1.3}, "ωB97M-V against r²SCAN+rVV10": {"on_each_member's_sign": {"agree": 2, "disagree": 0}, "on_each_pair's_order": {"agree": 1, "disagree": 0}, "mean_difference": 0.09, "mean_absolute_difference_as_percent_of_the_mean_size": 10.3, "mean_absolute_difference_in_changes_between_members_as_percent_of_their_mean_size": 13.0}, "CCSD(T) on a cluster against r²SCAN+rVV10": {"on_each_member's_sign": {"agree": 2, "disagree": 0}, "on_each_pair's_order": {"agree": 1, "disagree": 0}, "mean_difference": 0.095, "mean_absolute_difference_as_percent_of_the_mean_size": 10.9, "mean_absolute_difference_in_changes_between_members_as_percent_of_their_mean_size": 16.9}, "RPBE against r²SCAN+rVV10": {"on_each_member's_sign": {"agree": 1, "disagree": 1}, "on_each_pair's_order": {"agree": 1, "disagree": 0}, "mean_difference": 0.665, "mean_absolute_difference_as_percent_of_the_mean_size": 76.0, "mean_absolute_difference_in_changes_between_members_as_percent_of_their_mean_size": 19.5}}}, {"quantity": "the reaction energy, in eV", "methods_and_checks": ["Plane-wave PAW DFT on slabs in the DFT code, with no zero-point terms. A learned potential proposed the structures, r²SCAN+rVV10 converged them, and any other method is a single point on those. Where 17 saddles from the same search were set against experiments, mostly for small molecules on silicon and metals, r²SCAN+rVV10's energy from the gas was off by 0.38 eV on average (70% of their mean size), and too low in 16. Against seven measured activation energies of eliminations from silanes, halodisilanes and germanes in the gas, r²SCAN+rVV10 with zero-point terms was off by 0.18 eV on average (8%), and missed our mark on the changes between like reactions (0.28 eV off, or about 100% of their mean size). On those molecules ωB97M-V (7%) and CCSD(T) (5%) met our marks. The highest step of one atom's removal didn't predict the measured activation energies of eight whole etches of Si and SiO₂, and missed our mark. Three of those, all by halogens or their atoms, had a stage for which no path to a stable product was found, and the other five were off by 0.8 eV on average (about 80%). RPBE has no dispersion term, so can put a state that dispersion binds, as it does a large adsorbed molecule, far too high. The methods' agreement is therefore also counted without it. A value “on a cluster” is a hybrid's on the slab, corrected to the named method on a cluster that is cut from it, and so isn't independent of that hybrid's. A relay comes back unchanged, so it can't change this energy. Any differences here only show which forms of the surface and the product each case's search found."], "members": [{"member": "H₂O", "note": "Its own record lists a doubt.", "r²SCAN+rVV10": -1.28, "CCSD(T) on a cluster": -1.23, "HSE06-D3(BJ)": -1.24, "rev-vdW-DF2": -1.21, "RPBE": -1.21, "ωB97M-V": -1.24}, {"member": "none", "note": "Its own record lists a doubt.", "r²SCAN+rVV10": -1.28, "CCSD(T) on a cluster": -1.25, "HSE06-D3(BJ)": -1.23, "rev-vdW-DF2": -1.2, "RPBE": -1.18, "ωB97M-V": -1.25}], "agreement": {"margin": 0.03, "all methods but CCSD(T) on a cluster and RPBE": {"on_each_member's_sign": {"agree": 2, "disagree": 0}, "on_each_pair's_order": {"agree": 0, "disagree": 0, "too_close_to_tell": 1}}, "all methods": {"on_each_member's_sign": {"agree": 2, "disagree": 0}, "on_each_pair's_order": {"agree": 0, "disagree": 0, "too_close_to_tell": 1}}, "HSE06-D3(BJ) against r²SCAN+rVV10": {"on_each_member's_sign": {"agree": 2, "disagree": 0}, "on_each_pair's_order": {"agree": 0, "disagree": 0, "too_close_to_tell": 1}, "mean_difference": 0.045, "mean_absolute_difference_as_percent_of_the_mean_size": 3.5, "mean_absolute_difference_in_changes_between_members_as_percent_of_their_mean_size": null}, "rev-vdW-DF2 against r²SCAN+rVV10": {"on_each_member's_sign": {"agree": 2, "disagree": 0}, "on_each_pair's_order": {"agree": 0, "disagree": 0, "too_close_to_tell": 1}, "mean_difference": 0.075, "mean_absolute_difference_as_percent_of_the_mean_size": 5.9, "mean_absolute_difference_in_changes_between_members_as_percent_of_their_mean_size": null}, "ωB97M-V against r²SCAN+rVV10": {"on_each_member's_sign": {"agree": 2, "disagree": 0}, "on_each_pair's_order": {"agree": 0, "disagree": 0, "too_close_to_tell": 1}, "mean_difference": 0.035, "mean_absolute_difference_as_percent_of_the_mean_size": 2.7, "mean_absolute_difference_in_changes_between_members_as_percent_of_their_mean_size": null}, "CCSD(T) on a cluster against r²SCAN+rVV10": {"on_each_member's_sign": {"agree": 2, "disagree": 0}, "on_each_pair's_order": {"agree": 0, "disagree": 0, "too_close_to_tell": 1}, "mean_difference": 0.04, "mean_absolute_difference_as_percent_of_the_mean_size": 3.1, "mean_absolute_difference_in_changes_between_members_as_percent_of_their_mean_size": null}, "RPBE against r²SCAN+rVV10": {"on_each_member's_sign": {"agree": 2, "disagree": 0}, "on_each_pair's_order": {"agree": 0, "disagree": 0, "too_close_to_tell": 1}, "mean_difference": 0.085, "mean_absolute_difference_as_percent_of_the_mean_size": 6.6, "mean_absolute_difference_in_changes_between_members_as_percent_of_their_mean_size": null}}}]}